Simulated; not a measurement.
{"formula": "Na2CrMoO4", "space_group": "P2/m", "property": "orbital make-up of the electronic states", "method": {"name": "r²SCAN+U (U = 1 eV on Cr and 2.7 eV on Mo), with Löwdin's projections of the states", "program": "our DFT code", "known_error": "In our tests on eleven compounds of Cr to Ni, VASP's U, which acts on other orbitals than our DFT code's, gave the d states 1 to 9 points more of the valence edge, in one made the lowest empty state another band's, and moved the d states' centre up by up to 0.4 eV and the anion's p down by up to 0.6 in the five where those were compared, while another choice of orbitals often changes a share by 10 to 60% of itself."}, "notes": ["Our DFT code projects the states on free atoms' orbitals, made orthogonal by Löwdin's method, and our own script averages over energy, so counts and shares are approximate.", "A shell's centre is the mean energy of the middle 80% of its filled states, over all its element's atoms, and its marks are the means around their 10% and 90% points. Its count includes its share of the bonds, so a formally empty shell has one too.", "What a shell has below the lowest energy that is counted, as in the 2s bands of N, O and F, is left out, so its count can be short.", "Energies are from the valence-band top, and states are counted down to −12 eV. A shell may have gaps between its marks, so its centre is a mean and needn't be a level. Weight in a distant band can pull a mark far out, and the centre too.", "The U lowers the filled states of the shell that it acts on and raises the empty ones, so these figures depend on its size.", "The shares of the highest filled and the lowest empty state are means over any states that are degenerate with them. Those within 0.3 eV can differ, since a flatter band nearby can outweigh that state.", "The rest of the states lies in shells that aren't named, such as most elements' outer s, or in no orbital, as between the atoms. Most metals' empty p shells aren't projected on, so their neighbours' counts and shares take in part of that weight.", "The remaining notes are on the crystal's structure and ground state.", "The gap in r²SCAN+U may be too narrow, but a U on Mo or W can also open a gap in a crystal that is really a metal.", "r²SCAN+U can choose the wrong magnetic order, or give one to a crystal that really has none."], "caution": "The crystal's structure or ground state is in some doubt; see the notes after the results.", "values": {"filled_shells": {"Cr 3d": {"electrons_per_atom": 4.1, "centre_eV": -2.58, "lower_mark_eV": -5.3, "upper_mark_eV": -0.8}, "Mo 4d": {"electrons_per_atom": 4.1, "centre_eV": -2.75, "lower_mark_eV": -5.8, "upper_mark_eV": -0.2}, "O 2p": {"electrons_per_atom": 5.1, "centre_eV": -3.69, "lower_mark_eV": -5.4, "upper_mark_eV": -1.6}}, "shares_within_0.3_eV_of_the_valence_band_top_percent": {"Mo 4d": 53, "O 2p": 37, "Cr 3d": 8, "the rest": 3}, "shares_within_0.3_eV_of_the_conduction_band_bottom_percent": {"Cr 3d": 68, "O 2p": 16, "Mo 4d": 4, "the rest": 11}, "shares_of_the_highest_filled_state_percent": {"Mo 4d": 51, "O 2p": 41, "Cr 3d": 5, "the rest": 3}, "shares_of_the_lowest_empty_state_percent": {"Cr 3d": 72, "O 2p": 10, "Mo 4d": 1, "the rest": 17}}, "structure": {"cell": {"a": 5.397, "b": 3.039, "c": 5.622, "beta": 108.11}, "sites": [["Na", "1a", 0, 0, 0], ["Na", "1e", 0.5, 0.5, 0], ["Cr", "1f", 0, 0.5, 0.5], ["Mo", "1g", 0.5, 0, 0.5], ["O", "2m", 0.2213, 0, 0.7004], ["O", "2n", 0.2457, 0.5, 0.2908]], "relaxed_in": "r²SCAN+U (U = 1 eV on Cr and 2.7 eV on Mo)", "starting_structure": "a calculated one from the Alexandria database"}, "ground_state": {"method": "r²SCAN+U", "program": "our DFT code", "energy_above_hull_meV_per_atom": 13, "magnetic_order": "antiferromagnetic"}, "notes_on_the_results": {"notes": ["The remaining notes are on the crystal's structure and ground state.", "In its magnetic order, a distortion shifts atoms by up to 0.03 Å, which is averaged out in the structure that is given.", "A U works against bonds between atoms of Mo or W, and favours moments in their place. In this crystal, atoms of Mo or W have moments, and their polyhedra share edges or faces. Not all such neighbours really bond. But if these do, their moments, their couplings and the gap may be false, and a form with shorter bonds may be more stable. An oxide may also seem much more stable than it is: of 36 with such moments, the U lowered the energy above the hull in 28, and by over 100 meV per atom in 11."]}, "run_times": {"this_property": ["Our DFT code, r²SCAN+U single point with density of states (16 atoms, 5×5×5 k-mesh, 11×11×11 k-mesh for the density of states, spin-polarised): 3.5 min on 16 vCPUs (Intel Xeon)."]}}